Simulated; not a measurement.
{"step": "C2H6* → 2 CH3*", "face": "Cu(111)", "about": "Part of a network of reactions for the thermal atomic layer deposition of Cu on itself. The slab was cut from the crystal at rev-vdW-DF2's lattice (a = 3.608 Å), and is 6.2 Å thick, with its lowest 50% of atoms held. In rev-vdW-DF2's tests of this slab with Cl, CO and an adatom, a finer k-mesh than the energies' moved an energy of adsorption by up to 0.02 eV (1.4%), a wider cell (where the site was the same) by 0.03 eV (2.2%), and more held layers by 0.04 eV (3.0%), where the percentages are of those energies' mean size.", "method": "Plane-wave PAW DFT in our DFT code. rev-vdW-DF2 made the structures and vibrations, from starts that learned potentials proposed, and r²SCAN+rVV10, optB88-vdW and RPBE are single points on those structures. optB88-vdW is close kin to rev-vdW-DF2, so their agreement shows little, and RPBE has no dispersion, so it binds large fragments too weakly. A star marks what is adsorbed. Each fragment is alone in its cell on a clean face, where a film that grows is crowded and rough. Energies are electronic, with no zero-point energy unless they say so. The slab is Cu64, with its lowest 32 atoms held, in a cell of 0.90 nm² by 22.5 Å, with a dipole correction. Its k-mesh is 2×2 shifted for structures and 4×4 shifted for energies, which are extrapolated from a Gaussian smearing of 0.2 eV. Each energy had a search for lower electronic states. rev-vdW-DF2's also tested for a magnet, and the other methods have spin only where it found one. Wavenumbers are with the slab held still, so by the reduced mass the stretch of a bond to one of its atoms is too low, by up to about half where that atom is much the lighter. Reactants and products are each at their lowest found, and apart, from runs that aren't among those timed here. Free molecules and solids were relaxed in rev-vdW-DF2 too, in cells and meshes of their own, and each method has one cutoff for them and the slab. Atoms count as bonded within 1.22 times the sum of their covalent radii plus 0.1 Å, and hollows of different stacking aren't told apart.", "search": "The learned potential PET-MAD began 18 scans and 40 guesses with the bonds half made, and refined the lowest, which it also tried at 24 other places. Another learned potential climbed from 32 copies of the lowest tops. DFT tried 1 of the lowest paths, and a lower one may exist. Moves between sites and conformers are taken to be faster than the step. One calculator jumped between all these structures, which is the likely cause of any warning on its trajectory's energy.", "known_errors": ["Against 15 barriers of small molecules on Ru, Rh, Ir and NiAl, derived from measurements (three are those of functionals that match molecular beams, one of them RPBE), the mean absolute error was 0.41 eV (46% of the mean size) in rev-vdW-DF2, 0.50 (55%) in r²SCAN+rVV10, 0.35 (39%) in optB88-vdW and 0.16 (18%) in RPBE. On average rev-vdW-DF2 put the 7 from the gas 0.56 eV (77%) too low, the 5 splittings on the surface 0.29 eV (31%) too low and the 3 recombinations 0.28 eV (22%) too high. In rev-vdW-DF2, 29 differences between them of over 0.2 eV (0.87 on average) were 58% off, and 86% had the right sign. So rev-vdW-DF2 missed our pass mark (0.2 eV and 25%, with differences under 50% off and 85% right in sign). RPBE met it. Trends between faces are barely tested. No measured case had a halogen, a precursor or a large ligand, or was on Mo or a silicide.", "A random 162 steps were searched again on PET-MAD alone, about three times as hard and from another seed. In rev-vdW-DF2 its top was over 0.1 eV lower (about 14% of a typical barrier) in 24, and that much higher in 11. Only 10 of the lower ones were converged saddles that lead to the products, and those were at most 0.5 eV lower.", "As a test of the program alone, VASP made r²SCAN+rVV10 single points on the same structures for 1099 steps of smaller fragments without spin. Its barriers differed from our DFT code's by a mean 0.004 eV (0.6% of their mean size), and by at most 0.03."], "outcome": "The top is a saddle that was converged on DFT's forces, with a negative curvature along its mode. DFT relaxations from its two sides gave the structures before and after it. Those could stop at 0.05 eV/Å, so either may be a shelf and no true minimum.", "top_above_the_reactants_eV": {"rev-vdW-DF2": 2.84, "r²SCAN+rVV10": 2.86, "optB88-vdW": 2.86, "RPBE": 3.15, "range": "0.31 eV, 11% of their mean size (0.02 eV without RPBE)"}, "top_above_the_free_molecule_eV": {"rev-vdW-DF2": 2.64, "r²SCAN+rVV10": 2.58, "optB88-vdW": 2.59, "RPBE": 3.32, "range": "0.74 eV, 27% of their mean size (0.06 eV without RPBE)", "signs": "agree"}, "reaction_energy_eV": {"rev-vdW-DF2": 1.14, "r²SCAN+rVV10": 0.77, "optB88-vdW": 1.27, "RPBE": 1.65, "range": "0.88 eV, 73% of their mean size (0.50 eV without RPBE)", "signs": "agree"}, "rates": {"about": "By transition-state theory, at kT/h over the highest in free energy of the top and the two sides, with no tunnelling, diffusion or count of equivalent paths. Where two fragments meet, a constant is per site, and is to be multiplied by both coverages. The adsorbate's atoms vibrate harmonically on a rigid slab, with imaginary modes and those under 50 cm⁻¹ raised to that, which understates the entropy of what is loosely bound.", "°C": [200, 300, 400], "forward": {"rev-vdW-DF2_zero_point_change_to_the_top_eV": -0.12, "rev-vdW-DF2_prefactor_over_the_top_at_300_°C_per_s": "1.5e+11", "log10_rate_constant_per_s": {"rev-vdW-DF2": [-17.9, -12.8, -9.2], "r²SCAN+rVV10": [-18.1, -13.0, -9.3], "optB88-vdW": [-18.1, -12.9, -9.3], "RPBE": [-21.2, -15.5, -11.5], "range": [3.3, 2.7, 2.3], "range_without_RPBE": [0.2, 0.2, 0.1]}}, "backward": {"rev-vdW-DF2_zero_point_change_to_the_top_eV": 0.05, "rev-vdW-DF2_prefactor_over_the_top_at_300_°C_per_s": "1.2e+13", "log10_rate_constant_per_s": {"rev-vdW-DF2": [-5.5, -2.3, 0.0], "r²SCAN+rVV10": [-9.7, -5.7, -2.9], "optB88-vdW": [-4.3, -1.3, 0.8], "RPBE": [-3.4, -0.6, 1.5], "range": [6.3, 5.1, 4.4], "range_without_RPBE": [5.4, 4.4, 3.7]}}, "from_the_gas": {"about": "Of an ideal gas that is trapped at every collision, and then either leaves or takes this step, on 15 sites a nm².", "collisions_per_site_and_s_at_10_Pa": [15000.0, 13000.0, 12000.0], "log10_chance_per_collision": {"rev-vdW-DF2": [-29.6, -24.7, -21.3], "r²SCAN+rVV10": [-29.1, -24.3, -20.9], "optB88-vdW": [-29.2, -24.4, -20.9], "RPBE": [-36.9, -30.7, -26.4], "range": [7.8, 6.4, 5.5], "range_without_RPBE": [0.5, 0.4, 0.4]}}}, "in_rev-vdW-DF2": {"apart": {"C2H6*": "no bond to the slab", "CH3*": "C to 3 Cu"}, "along_the_path": {"before": {"eV_against_the_top_on_the_structures_mesh": -2.79, "parting_C1–C5_Å": 1.53, "bonded": "no bond to the slab"}, "top": {"eV_against_the_top_on_the_structures_mesh": 0.0, "parting_C1–C5_Å": 2.2, "bonded": "C to 1 Cu (×2)"}, "after": {"eV_against_the_top_on_the_structures_mesh": -1.68, "parting_C1–C5_Å": 3.82, "bonded": "C to 3 Cu (×2)"}}, "at_the_top": {"bonds_to_the_slab_Å": {"C1–Cu(s)": [2.06], "C5–Cu(s)": [2.06]}, "own_bonds_Å": {"C1–H2": 1.09, "C1–H3": 1.09, "C1–H4": 1.11, "C5–H6": 1.09, "C5–H7": 1.11, "C5–H8": 1.09}, "bader_charge_e": -0.1, "bader_charges_e": {"C1": -0.15, "H2": 0.04, "H3": 0.04, "H4": 0.02, "C5": -0.15, "H6": 0.04, "H7": 0.02, "H8": 0.04}, "work_function_eV": {"clean": 5.02, "with_it": 4.21}, "d_band_centre_of_the_bonded_atoms_when_clean_eV": -2.44, "largest_move_of_a_slab_atom_Å": 0.74, "wavenumbers_cm-1": "473i 63 85 98 169 260 336 347 636 690 806 810 1132 1168 1345 1352 1386 1412 2771 2786 3012 3024 3093 3098", "structure_Å": "C1 0.00 0.00 2.48; H2 -0.81 -0.67 2.78; H3 0.46 0.50 3.34; H4 0.81 -0.55 1.95; C5 -1.13 1.89 2.48; H6 -1.63 1.37 3.30; H7 -1.90 2.47 1.93; H8 -0.32 2.54 2.83; Cu(s) -0.54 0.96 0.74"}}, "notes": ["In RPBE the reactant lies above the free molecule at this structure, so that method's rates here mean little.", "No barrier was sought between the gas and its adsorbed state."], "run_times": ["a search for a fragment's poses with the learned potential PET-MAD (72 atoms): 146 s on 16 vCPUs (AMD EPYC).", "a search for a step's saddles with the learned potential PET-MAD (72 atoms): 1,220 s on 16 vCPUs (AMD EPYC).", "rev-vdW-DF2 search for a saddle and its ends in our DFT code, with the learned potential PET-MAD choosing the steps (72 atoms): 439 s on 16 vCPUs (AMD EPYC).", "rev-vdW-DF2 relaxation of a slab in our DFT code (64 atoms): 33 s on 16 vCPUs (AMD EPYC).", "rev-vdW-DF2 single point on a slab in our DFT code, with a search for lower electronic states, 3 runs (64 to 72 atoms): 61 to 406 s each on 16 vCPUs (AMD EPYC, Intel Xeon).", "r²SCAN+rVV10 single point on a slab in our DFT code, with a search for lower electronic states, 2 runs (64 to 72 atoms): 156 to 466 s each on 16 vCPUs (AMD EPYC, Intel Xeon).", "optB88-vdW single point on a slab in our DFT code, with a search for lower electronic states, 2 runs (64 to 72 atoms): 51 to 187 s each on 16 vCPUs (AMD EPYC, Intel Xeon).", "RPBE single point on a slab in our DFT code, with a search for lower electronic states, 2 runs (64 to 72 atoms): 42 to 137 s each on 16 vCPUs (AMD EPYC, Intel Xeon).", "searches for saddles and their ends with a learned potential, and not DFT (72 atoms): 15 s on one shared H100.", "rev-vdW-DF2 force constants of an adsorbate by finite differences in our DFT code, 2 runs (72 atoms): 416 to 520 s each on 16 vCPUs (Intel Xeon)."]}